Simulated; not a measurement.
{"material": "amorphous Si₅₀Al₃₄P₁₆ oxide", "family": "silicate glasses and oxynitrides", "design": {"base": "Si", "second": "Al", "second_percent": 34, "third": "P", "third_percent": 16, "fourth": null, "fourth_percent": 0, "nitrogen": 0}, "nominal_atomic_percent": {"Al": 11.68, "O": 65.64, "P": 5.5, "Si": 17.18}, "method": "One cell of this glass, which learned potentials quenched from the melt and DFT then relaxed. One cell's values scatter about the glass's. Springs kept the hot anions from pairing. So fast a quench leaves more disorder than a real glass has, and the composition may really crystallise or unmix. VASP then calculated the cells in r²SCAN+rVV10 at one k-point, without spin. A cell counts as relaxed if no force is over 0.15 eV/Å. A learned potential proposes how the ions follow a strain or a field, and directions in which it slides are pinned. That can leave one cell's modulus a fifth too high. The moduli are Voigt's averages, an upper bound. Neighbours are counted within 1.32 times the cation's usual distance to its three nearest anions, and their means are over the cations. The mean bond length averages each kind of bond's median. The formation energy is from the elements' crystals and molecules, whose runs had their own cutoff and k-meshes, with no correction. The electrons' responses are plain r²SCAN's. The spectrum is of independent electrons on a finer mesh, with the empty bands raised by HSE06's shift. Tauc's line is fitted where α is 30,000 to 200,000 per cm, and no gap is given where it ends well below the cells' lowest transitions. The index is at 633 nm, from ε∞ in a finite field, with that spectrum's dispersion.", "check_against_measurements": {"summary": "Against measurements on dense films and bulk glasses of oxides and oxynitrides, this method's mean error, and its root-mean-square error in a change, were: density 1% low and 5% (45 cases); Young's modulus 18% low and 21% (29 cases); index 1% high and 3% (34 cases); dielectric constant κ 3% low and 37% (76 cases); Tauc gap 13% low and 23% (31 cases, and 1 with no value). Over amorphous materials of all sorts, they were 1% high and 2% for 50 bond lengths, and 1% high and 13% for 53 coordination numbers. No formation energy or thermal conductivity was compared.", "properties": {"density": {"bar": "met", "least_change_taken_as_resolved": "12%"}, "Young's modulus": {"bar": "missed, with an error in a change of 21% (23% among films), against a bar of 11% and 64% for predicting no change", "least_change_taken_as_resolved": "26%"}, "refractive index": {"bar": "missed, with an error in a change of 4.1% among films, against a bar of 3.5% and 19% for predicting no change", "least_change_taken_as_resolved": "7%"}, "dielectric constant κ": {"bar": "missed, with an error in a change of 37% (45% among films), against a bar of 15% and 90% for predicting no change", "least_change_taken_as_resolved": "57%"}, "Tauc gap": {"bar": "missed, with an error in a change of 23%, against a bar of 9% and 39% for predicting no change", "least_change_taken_as_resolved": "26%"}, "mean bond length": {"bar": "missed, with an error in a change of 2.7% among films, against a bar of 2% and 22% for predicting no change", "least_change_taken_as_resolved": "4%"}, "mean coordination number": {"bar": "missed, with an error in a change of 13% (15% among films), against a bar of 10% and 69% for predicting no change", "least_change_taken_as_resolved": "17%"}}}, "atoms_in_the_cell": {"Al": 12, "O": 67, "P": 6, "Si": 17}, "density_g_per_cm3": 2.473, "youngs_modulus_gpa": 73.33, "mean_coordination": 4.114, "mean_bond_length_angstrom": 1.668, "formation_energy_ev_per_atom": -2.92, "static_dielectric_constant": 4.808, "refractive_index": 1.514, "tauc_gap_ev": 6.561, "bulk_modulus_gpa": 49.018, "shear_modulus_gpa": 29.316, "electronic_dielectric_constant": 2.265, "hse06_gap_between_levels_at_gamma_ev": 5.967, "failures": [], "structure_from_the_learned_potential": {"cubic_cell_side_angstrom": 11.141, "positions_angstrom": {"Al": [[10.298, 0.656, 4.426], [3.719, 8.015, 0.714], [0.872, 9.919, 10.283], [5.235, 8.159, 6.883], [4.765, 10.243, 2.782], [5.665, 11.095, 9.981], [6.619, 8.803, 1.226], [10.049, 4.813, 5.189], [1.586, 5.239, 3.774], [7.358, 0.353, 2.927], [10.306, 7.102, 3.555], [3.184, 4.921, 9.221]], "O": [[2.03, 8.856, 5.194], [6.559, 8.74, 7.985], [8.799, 8.898, 6.217], [2.306, 4.266, 7.776], [0.696, 11.022, 4.445], [9.124, 5.937, 3.103], [6.122, 4.483, 6.549], [8.702, 9.477, 9.329], [4.316, 6.388, 0.929], [2.049, 6.444, 6.599], [2.0, 7.852, 0.758], [7.618, 2.468, 7.06], [11.068, 9.102, 0.402], [9.925, 8.735, 3.888], [10.418, 3.809, 1.295], [6.519, 6.154, 3.274], [3.905, 9.82, 1.199], [6.439, 9.43, 10.605], [8.649, 10.858, 4.041], [5.722, 0.503, 3.703], [6.347, 2.778, 4.661], [9.601, 6.515, 5.433], [4.032, 3.744, 1.832], [2.738, 6.598, 9.111], [7.73, 7.546, 1.456], [9.722, 1.081, 6.025], [7.249, 0.085, 6.317], [1.783, 8.904, 9.213], [1.572, 2.791, 2.447], [7.982, 1.516, 1.847], [9.415, 5.247, 10.253], [3.534, 1.154, 1.613], [10.327, 1.928, 3.264], [7.314, 5.002, 8.632], [4.863, 4.415, 8.782], [0.186, 4.677, 6.475], [4.06, 8.393, 10.155], [3.313, 10.469, 3.729], [10.835, 10.712, 9.24], [2.337, 4.478, 5.201], [6.649, 1.146, 10.676], [7.603, 7.202, 9.953], [4.945, 1.177, 6.14], [2.263, 5.497, 2.263], [8.747, 0.674, 8.466], [4.039, 0.271, 10.281], [5.476, 6.538, 7.727], [3.758, 2.274, 3.955], [7.865, 4.872, 1.188], [0.008, 4.346, 3.782], [5.241, 8.38, 2.622], [11.074, 7.196, 1.966], [5.189, 7.427, 5.245], [7.234, 8.628, 4.133], [5.199, 9.861, 6.135], [3.664, 8.462, 7.685], [9.216, 6.792, 8.008], [9.084, 0.278, 10.891], [5.706, 0.138, 8.245], [8.623, 2.86, 10.811], [0.057, 8.055, 6.75], [2.817, 4.541, 10.849], [8.567, 4.004, 5.271], [1.686, 11.049, 0.14], [6.515, 10.358, 1.919], [0.79, 6.738, 4.419], [1.223, 9.253, 2.629]], "P": [[1.709, 4.902, 6.542], [0.746, 8.353, 1.455], [5.737, 11.105, 6.755], [5.904, 5.136, 7.946], [3.065, 8.081, 9.023], [9.365, 10.855, 9.491]], "Si": [[9.119, 4.218, 0.378], [7.249, 8.657, 9.377], [7.799, 6.12, 2.237], [1.824, 9.976, 4.012], [7.208, 3.471, 5.852], [3.222, 0.042, 0.466], [11.113, 3.137, 2.614], [8.451, 6.039, 9.228], [5.112, 1.731, 4.6], [1.254, 7.609, 5.772], [8.003, 1.494, 0.252], [8.424, 1.089, 6.917], [8.621, 9.262, 4.617], [9.659, 7.572, 6.657], [3.362, 5.085, 1.133], [3.188, 2.508, 2.43], [5.993, 7.561, 3.9]]}}, "structure_relaxed_by_dft": {"cubic_cell_side_angstrom": 11.141, "positions_angstrom": {"Al": [[10.283, 0.646, 4.375], [3.833, 7.995, 0.848], [0.901, 9.901, 10.339], [5.218, 8.146, 6.842], [4.743, 10.287, 2.74], [5.658, 0.007, 9.963], [6.656, 8.856, 1.138], [10.056, 4.785, 5.24], [1.605, 5.274, 3.838], [7.334, 0.383, 2.889], [10.3, 7.059, 3.551], [3.17, 4.918, 9.296]], "O": [[2.032, 8.89, 5.271], [6.57, 8.725, 7.915], [8.722, 8.866, 6.118], [2.272, 4.303, 7.855], [0.681, 11.013, 4.398], [9.086, 5.949, 3.05], [6.063, 4.383, 6.595], [8.722, 9.441, 9.278], [4.384, 6.327, 0.935], [1.965, 6.484, 6.702], [2.107, 7.809, 0.85], [7.634, 2.429, 7.073], [0.012, 9.03, 0.455], [9.848, 8.697, 3.785], [10.426, 3.874, 1.308], [6.482, 6.165, 3.203], [3.88, 9.867, 1.188], [6.478, 9.499, 10.546], [8.621, 10.859, 3.982], [5.703, 0.522, 3.672], [6.369, 2.75, 4.666], [9.629, 6.501, 5.387], [4.074, 3.709, 1.843], [2.8, 6.603, 9.179], [7.71, 7.563, 1.398], [9.708, 1.046, 5.976], [7.235, 0.056, 6.312], [1.879, 8.908, 9.319], [1.57, 2.836, 2.465], [7.98, 1.523, 1.8], [9.414, 5.273, 10.219], [3.515, 1.155, 1.665], [10.321, 1.968, 3.267], [7.29, 4.993, 8.625], [4.845, 4.449, 8.83], [0.165, 4.666, 6.529], [4.151, 8.361, 10.249], [3.325, 10.451, 3.745], [10.858, 10.645, 9.276], [2.329, 4.536, 5.289], [6.678, 1.203, 10.598], [7.564, 7.211, 9.915], [4.949, 1.161, 6.134], [2.371, 5.497, 2.37], [8.8, 0.623, 8.434], [4.043, 0.35, 10.305], [5.493, 6.512, 7.639], [3.739, 2.293, 3.995], [7.85, 4.875, 1.125], [0.009, 4.391, 3.812], [5.171, 8.362, 2.493], [0.015, 7.107, 1.999], [5.124, 7.446, 5.173], [7.142, 8.665, 4.037], [5.173, 9.851, 6.112], [3.725, 8.461, 7.771], [9.159, 6.781, 7.948], [9.069, 0.239, 10.861], [5.678, 0.103, 8.228], [8.716, 2.852, 10.785], [11.124, 8.115, 6.735], [2.777, 4.524, 10.919], [8.543, 4.042, 5.326], [1.665, 11.097, 0.157], [6.491, 10.374, 1.893], [0.806, 6.775, 4.456], [1.25, 9.171, 2.695]], "P": [[1.678, 4.935, 6.624], [0.826, 8.273, 1.506], [5.724, 11.08, 6.742], [5.879, 5.119, 7.95], [3.151, 8.076, 9.118], [9.387, 10.809, 9.473]], "Si": [[9.138, 4.241, 0.351], [7.241, 8.669, 9.317], [7.772, 6.13, 2.174], [1.835, 9.965, 4.038], [7.198, 3.442, 5.881], [3.207, 0.082, 0.475], [11.108, 3.187, 2.625], [8.424, 6.046, 9.202], [5.106, 1.733, 4.601], [1.223, 7.646, 5.817], [8.031, 1.508, 0.204], [8.431, 1.047, 6.898], [8.558, 9.25, 4.52], [9.604, 7.574, 6.606], [3.403, 5.067, 1.177], [3.181, 2.521, 2.462], [5.924, 7.562, 3.815]]}}, "run_times": ["melt and quench on the learned potential PET-MAD-S 1.6 (with VASP's single points, to correct its pressure), 6 runs (96 to 102 atoms): 3,460 to 9,320 s each on 4 vCPUs (AMD EPYC, Intel Xeon).", "r²SCAN+rVV10 relaxation in VASP, 6 runs (96 to 102 atoms): 373 to 1,017 s each on 16 vCPUs (AMD EPYC).", "r²SCAN response to a field in VASP, 4 runs (96 to 102 atoms): 515 to 1,625 s each on 16 vCPUs (AMD EPYC, Intel Xeon).", "r²SCAN+rVV10 force constants in VASP, 4 runs (96 to 102 atoms): 367 to 770 s each on 16 vCPUs (AMD EPYC, Intel Xeon).", "r²SCAN+rVV10 elastic constants in VASP, 6 runs (96 to 102 atoms): 689 to 1,174 s each on 16 vCPUs (AMD EPYC, Intel Xeon).", "HSE06 levels in VASP, 4 runs (96 to 102 atoms): 126 to 177 s each on 16 vCPUs (AMD EPYC, Intel Xeon).", "r²SCAN optical spectrum in VASP, 4 runs (96 to 102 atoms): 908 to 1,026 s each on 16 vCPUs (AMD EPYC).", "r²SCAN response to a field in VASP (again, by damped steps, as the Born charges had missed their sum rule) (96 atoms): 2,091 s on 16 vCPUs (AMD EPYC)."]}